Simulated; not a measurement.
{"material": "monolayer MoSe₂ on Cu(100)", "family": "contacts to monolayer semiconductors", "design": {"channel": "MoSe2", "contact": "Cu", "face": "(100)"}, "system": "monolayer MoSe₂ on Cu(100)", "channel": "MoSe₂", "contact": "Cu", "contact_structure": "fcc", "contact_face": "(100)", "method": "One unstrained sheet on a slab of the contact, relaxed in r²SCAN+rVV10 by our DFT code, with 0.1 eV of Gaussian smearing, from a structure that the learned potential PET-MAD had chosen and relaxed. The free sheet's HSE06 band edges, with spin–orbit shifts from r²SCAN in VASP, are placed by the electrostatic potential at the sheet's innermost atoms. The values are the cells' weighted mean.", "check_against_measurements": {"summary": "Against published spectra of 18 monolayers on clean conductors (such as those of Bruix et al.), hole barriers were 0.20 eV off (root mean square, and 0.64 at worst), and the change from one channel to another 0.13 eV off, while three monolayer transistors' electron barriers (Xing et al. and Liu et al.) were 0.16 to 0.63 eV under the calculated ones. The change from one contact to another is much less sure: in those spectra it was 0.23 eV off, no better than predicting no change (0.20), and in devices, mostly of thicker flakes that were calculated as one sheet, it was 0.34 eV off against 0.42, a gain that rests on one laboratory's series, with only 5 of 14 large calculated changes measured at half their size or more. One more measured contact gave no result, as its relaxation didn't settle. A later comparison, with one spectrum each of MoSSe, WSSe, PtTe₂, phosphorene, arsenene and PbI₂ (such as that of Sakano et al.), was worse: their hole barriers were 0.38 eV off (0.73 for phosphorene), and a change of channel 0.41 eV, against 0.73 for predicting none. Beyond those, only the dichalcogenides of Mo and W, PtSe₂, InSe and GaSe were compared. The other properties, the metallic compounds and most of the other contacts weren't.", "properties": {"electron barrier": {"bar": "missed, with an error of 0.23 eV in a change of contact in spectra, against 0.20 for predicting no change, though it met the bar in devices and, over all the spectra, for a change of channel", "least_change_taken_as_resolved": "0.45 eV"}, "hole barrier": {"bar": "missed, with an error of 0.23 eV in a change of contact in spectra, against 0.20 for predicting no change, though it met the bar in devices and, over all the spectra, for a change of channel", "least_change_taken_as_resolved": "0.45 eV"}}, "failed": {"a barrier's change between two contacts, against spectra": "an error in a change of 0.23 eV, against a bar of 0.40 and 0.20 for predicting no change, though it beat that against devices"}}, "limits": "This is an ideal, clean and static contact to an undoped sheet, unlike a metal that is evaporated straight onto one. The free sheet's edges are moved rigidly, which leaves out the contact's screening of the gap and the mixing of their states. Barriers read from transistors can be far lower. Only pure Fe, Co and Ni have spin, and no charge density wave is looked for, though a contact's free top layer can relax into one. The sheet can shift one thin slab's work function by up to about 0.3 eV.", "caution": "Some of these results are doubtful; see the notes after them.", "definitions": "The electron barrier is the sheet's conduction edge less the Fermi level, and the hole barrier the Fermi level less its valence edge. The spacing is between the two facing planes of atoms. The work of separation parts the two without letting either relax.", "free_sheet": {"structure": "2H", "lattice_A": [3.304, 3.304], "ionisation_energy_eV": 5.622, "electron_affinity_eV": 3.817}, "values": {"electron_barrier_eV": 0.667, "hole_barrier_eV": 1.138, "work_function_of_slab_underside_eV": 4.67, "vacuum_level_change_on_adding_sheet_eV": -0.197, "rigid_work_of_separation_J_per_m2": 0.989, "spacing_between_outer_planes_A": 2.403}, "cells": [{"contact_thickness": "5 planes", "contact_strains": [0.0163, -0.0221], "area_A2": 94.52, "weight": 0.5, "values": {"electron_barrier_eV": 0.677, "hole_barrier_eV": 1.128, "work_function_of_slab_underside_eV": 4.642, "vacuum_level_change_on_adding_sheet_eV": -0.154, "rigid_work_of_separation_J_per_m2": 1.004, "spacing_between_outer_planes_A": 2.404}, "largest_force_eV_per_A": 0.005, "structure_from_learned_potential": {"cell_A": [[0.0, 5.722, 0.0], [-16.518, 0.0, 0.0], [0.0, 0.0, 26.885]], "symbols": ["Mo", "Se", "Se", "Mo", "Se", "Se", "Mo", "Se", "Se", "Mo", "Se", "Se", "Mo", "Se", "Se", "Mo", "Se", "Se", "Mo", "Se", "Se", "Mo", "Se", "Se", "Mo", "Se", "Se", "Mo", "Se", "Se", "Cu", "Cu", "Cu", "Cu", "Cu", "Cu", "Cu", "Cu", "Cu", "Cu", "Cu", "Cu", "Cu", "Cu", "Cu", "Cu", "Cu", "Cu", "Cu", "Cu", "Cu", "Cu", "Cu", "Cu", "Cu", "Cu", "Cu", "Cu", "Cu", "Cu", "Cu", "Cu", "Cu", "Cu", "Cu", "Cu", "Cu", "Cu", "Cu", "Cu", "Cu", "Cu", "Cu", "Cu", "Cu", "Cu", "Cu", "Cu", "Cu", "Cu", "Cu", "Cu", "Cu", "Cu", "Cu", "Cu", "Cu", "Cu", "Cu", "Cu", "Cu", "Cu", "Cu", "Cu", "Cu", "Cu", "Cu", "Cu", "Cu", "Cu", "Cu", "Cu", "Cu", "Cu", "Cu"], "positions_A": [[-23.931, 3.817, 18.161], [-23.907, 5.725, 19.826], [-23.948, 5.712, 16.5], [-25.577, 6.686, 18.189], [-25.557, 8.588, 19.856], [-25.608, 8.594, 16.529], [-20.609, 3.835, 18.123], [-20.615, 5.734, 19.791], [-20.621, 5.76, 16.465], [-22.276, 6.683, 18.141], [-22.253, 8.593, 19.798], [-22.293, 8.581, 16.484], [-17.305, 3.843, 18.177], [-17.327, 5.753, 19.834], [-17.274, 5.741, 16.524], [-18.958, 6.704, 18.143], [-18.979, 8.604, 19.807], [-18.917, 8.614, 16.474], [-14.003, 3.849, 18.213], [-14.019, 5.747, 19.883], [-13.981, 5.76, 16.541], [-15.647, 6.702, 18.196], [-15.669, 8.612, 19.858], [-15.634, 8.621, 16.554], [-10.711, 3.823, 18.214], [-10.695, 5.736, 19.874], [-10.732, 5.728, 16.574], [-12.364, 6.693, 18.223], [-12.361, 8.604, 19.885], [-12.355, 8.593, 16.567], [-2.207, 4.564, 14.115], [-1.13, 2.289, 14.126], [-0.027, -0.003, 14.142], [-4.408, 3.418, 14.114], [-3.312, 1.119, 14.123], [-7.698, 4.627, 14.13], [-6.595, 2.316, 14.133], [-5.489, -0.001, 14.119], [-9.872, 3.426, 14.136], [-8.795, 1.162, 14.107], [-13.227, 4.586, 14.12], [-12.116, 2.322, 14.15], [-11.0, 0.0, 14.153], [-15.429, 3.398, 14.147], [-14.308, 1.112, 14.137], [-1.652, 0.572, 12.367], [-0.551, 4.005, 12.367], [-15.968, 1.717, 12.367], [-3.854, 5.15, 12.367], [-2.753, 2.861, 12.367], [-7.158, 0.572, 12.367], [-6.057, 4.005, 12.367], [-4.956, 1.717, 12.367], [-9.36, 5.15, 12.367], [-8.259, 2.861, 12.367], [-12.664, 0.572, 12.367], [-11.563, 4.005, 12.367], [-10.462, 1.717, 12.367], [-14.866, 5.15, 12.367], [-13.765, 2.861, 12.367], [-1.101, 2.289, 10.56], [-16.518, 0.0, 10.56], [-15.417, 3.433, 10.56], [-3.304, 1.144, 10.56], [-2.202, 4.578, 10.56], [-6.607, 2.289, 10.56], [-5.506, 0.0, 10.56], [-4.405, 3.433, 10.56], [-8.81, 1.144, 10.56], [-7.708, 4.578, 10.56], [-12.113, 2.289, 10.56], [-11.012, 0.0, 10.56], [-9.911, 3.433, 10.56], [-14.316, 1.144, 10.56], [-13.215, 4.578, 10.56], [-0.551, 4.005, 8.746], [-15.968, 1.717, 8.746], [-14.866, 5.15, 8.746], [-2.753, 2.861, 8.746], [-1.652, 0.572, 8.746], [-6.057, 4.005, 8.746], [-4.956, 1.717, 8.746], [-3.854, 5.15, 8.746], [-8.259, 2.861, 8.746], [-7.158, 0.572, 8.746], [-11.563, 4.005, 8.746], [-10.462, 1.717, 8.746], [-9.36, 5.15, 8.746], [-13.765, 2.861, 8.746], [-12.664, 0.572, 8.746], [0.0, 0.0, 7.0], [-15.417, 3.433, 7.0], [-14.316, 1.144, 7.0], [-2.202, 4.578, 7.0], [-1.101, 2.289, 7.0], [-5.506, 0.0, 7.0], [-4.405, 3.433, 7.0], [-3.304, 1.144, 7.0], [-7.708, 4.578, 7.0], [-6.607, 2.289, 7.0], [-11.012, 0.0, 7.0], [-9.911, 3.433, 7.0], [-8.81, 1.144, 7.0], [-13.215, 4.578, 7.0], [-12.113, 2.289, 7.0]]}, "structure_after_dft": {"cell_A": [[0.0, 5.722, 0.0], [-16.518, 0.0, 0.0], [0.0, 0.0, 26.885]], "symbols": ["Mo", "Se", "Se", "Mo", "Se", "Se", "Mo", "Se", "Se", "Mo", "Se", "Se", "Mo", "Se", "Se", "Mo", "Se", "Se", "Mo", "Se", "Se", "Mo", "Se", "Se", "Mo", "Se", "Se", "Mo", "Se", "Se", "Cu", "Cu", "Cu", "Cu", "Cu", "Cu", "Cu", "Cu", "Cu", "Cu", "Cu", "Cu", "Cu", "Cu", "Cu", "Cu", "Cu", "Cu", "Cu", "Cu", "Cu", "Cu", "Cu", "Cu", "Cu", "Cu", "Cu", "Cu", "Cu", "Cu", "Cu", "Cu", "Cu", "Cu", "Cu", "Cu", "Cu", "Cu", "Cu", "Cu", "Cu", "Cu", "Cu", "Cu", "Cu", "Cu", "Cu", "Cu", "Cu", "Cu", "Cu", "Cu", "Cu", "Cu", "Cu", "Cu", "Cu", "Cu", "Cu", "Cu", "Cu", "Cu", "Cu", "Cu", "Cu", "Cu", "Cu", "Cu", "Cu", "Cu", "Cu", "Cu", "Cu", "Cu", "Cu"], "positions_A": [[-23.925, 3.822, 18.18], [-23.897, 5.731, 19.832], [-23.947, 5.716, 16.491], [-25.576, 6.688, 18.207], [-25.546, 8.593, 19.868], [-25.619, 8.605, 16.531], [-20.6, 3.841, 18.141], [-20.608, 5.742, 19.801], [-20.602, 5.77, 16.459], [-22.267, 6.689, 18.157], [-22.243, 8.6, 19.804], [-22.288, 8.586, 16.476], [-17.294, 3.854, 18.217], [-17.324, 5.765, 19.865], [-17.253, 5.751, 16.535], [-18.943, 6.712, 18.172], [-18.978, 8.614, 19.827], [-18.894, 8.623, 16.47], [-13.996, 3.852, 18.255], [-14.015, 5.754, 19.917], [-13.981, 5.766, 16.561], [-15.642, 6.716, 18.24], [-15.665, 8.624, 19.895], [-15.625, 8.634, 16.567], [-10.712, 3.83, 18.249], [-10.682, 5.744, 19.899], [-10.743, 5.733, 16.58], [-12.36, 6.698, 18.267], [-12.352, 8.61, 19.919], [-12.355, 8.59, 16.584], [-2.211, 4.565, 14.094], [-1.128, 2.291, 14.113], [-0.031, -0.006, 14.141], [-4.41, 3.412, 14.103], [-3.317, 1.124, 14.113], [-7.705, 4.629, 14.12], [-6.598, 2.314, 14.115], [-5.489, -0.011, 14.106], [-9.87, 3.416, 14.136], [-8.794, 1.159, 14.098], [-13.222, 4.596, 14.116], [-12.123, 2.329, 14.15], [-10.997, 0.001, 14.148], [-15.428, 3.398, 14.146], [-14.307, 1.115, 14.128], [-1.652, 0.572, 12.354], [-0.551, 4.005, 12.354], [-15.968, 1.717, 12.354], [-3.854, 5.15, 12.354], [-2.753, 2.861, 12.354], [-7.158, 0.572, 12.354], [-6.057, 4.005, 12.354], [-4.956, 1.717, 12.354], [-9.36, 5.15, 12.354], [-8.259, 2.861, 12.354], [-12.664, 0.572, 12.354], [-11.563, 4.005, 12.354], [-10.462, 1.717, 12.354], [-14.866, 5.15, 12.354], [-13.765, 2.861, 12.354], [-1.101, 2.289, 10.55], [-16.518, 0.0, 10.55], [-15.417, 3.433, 10.55], [-3.304, 1.144, 10.55], [-2.202, 4.578, 10.55], [-6.607, 2.289, 10.55], [-5.506, 0.0, 10.55], [-4.405, 3.433, 10.55], [-8.81, 1.144, 10.55], [-7.708, 4.578, 10.55], [-12.113, 2.289, 10.55], [-11.012, 0.0, 10.55], [-9.911, 3.433, 10.55], [-14.316, 1.144, 10.55], [-13.215, 4.578, 10.55], [-0.551, 4.005, 8.75], [-15.968, 1.717, 8.75], [-14.866, 5.15, 8.75], [-2.753, 2.861, 8.75], [-1.652, 0.572, 8.75], [-6.057, 4.005, 8.75], [-4.956, 1.717, 8.75], [-3.854, 5.15, 8.75], [-8.259, 2.861, 8.75], [-7.158, 0.572, 8.75], [-11.563, 4.005, 8.75], [-10.462, 1.717, 8.75], [-9.36, 5.15, 8.75], [-13.765, 2.861, 8.75], [-12.664, 0.572, 8.75], [0.0, 0.0, 7.01], [-15.417, 3.433, 7.01], [-14.316, 1.144, 7.01], [-2.202, 4.578, 7.01], [-1.101, 2.289, 7.01], [-5.506, 0.0, 7.01], [-4.405, 3.433, 7.01], [-3.304, 1.144, 7.01], [-7.708, 4.578, 7.01], [-6.607, 2.289, 7.01], [-11.012, 0.0, 7.01], [-9.911, 3.433, 7.01], [-8.81, 1.144, 7.01], [-13.215, 4.578, 7.01], [-12.113, 2.289, 7.01]]}}, {"contact_thickness": "6 planes", "contact_strains": [0.0163, -0.0221], "area_A2": 94.52, "weight": 0.5, "values": {"electron_barrier_eV": 0.658, "hole_barrier_eV": 1.148, "work_function_of_slab_underside_eV": 4.699, "vacuum_level_change_on_adding_sheet_eV": -0.24, "rigid_work_of_separation_J_per_m2": 0.973, "spacing_between_outer_planes_A": 2.402}, "largest_force_eV_per_A": 0.006, "structure_from_learned_potential": {"cell_A": [[0.0, 5.722, 0.0], [-16.518, 0.0, 0.0], [0.0, 0.0, 28.693]], "symbols": ["Mo", "Se", "Se", "Mo", "Se", "Se", "Mo", "Se", "Se", "Mo", "Se", "Se", "Mo", "Se", "Se", "Mo", "Se", "Se", "Mo", "Se", "Se", "Mo", "Se", "Se", "Mo", "Se", "Se", "Mo", "Se", "Se", "Cu", "Cu", "Cu", "Cu", "Cu", "Cu", "Cu", "Cu", "Cu", "Cu", "Cu", "Cu", "Cu", "Cu", "Cu", "Cu", "Cu", "Cu", "Cu", "Cu", "Cu", "Cu", "Cu", "Cu", "Cu", "Cu", "Cu", "Cu", "Cu", "Cu", "Cu", "Cu", "Cu", "Cu", "Cu", "Cu", "Cu", "Cu", "Cu", "Cu", "Cu", "Cu", "Cu", "Cu", "Cu", "Cu", "Cu", "Cu", "Cu", "Cu", "Cu", "Cu", "Cu", "Cu", "Cu", "Cu", "Cu", "Cu", "Cu", "Cu", "Cu", "Cu", "Cu", "Cu", "Cu", "Cu", "Cu", "Cu", "Cu", "Cu", "Cu", "Cu", "Cu", "Cu", "Cu", "Cu", "Cu", "Cu", "Cu", "Cu", "Cu", "Cu", "Cu", "Cu", "Cu", "Cu", "Cu", "Cu", "Cu", "Cu"], "positions_A": [[-23.934, 3.819, 19.969], [-23.91, 5.727, 21.633], [-23.951, 5.714, 18.307], [-25.58, 6.687, 19.997], [-25.56, 8.59, 21.663], [-25.612, 8.596, 18.337], [-20.613, 3.836, 19.931], [-20.618, 5.736, 21.598], [-20.624, 5.762, 18.272], [-22.28, 6.684, 19.948], [-22.256, 8.594, 21.605], [-22.297, 8.583, 18.291], [-17.308, 3.844, 19.985], [-17.331, 5.755, 21.641], [-17.278, 5.742, 18.332], [-18.962, 6.705, 19.951], [-18.982, 8.606, 21.614], [-18.92, 8.616, 18.281], [-14.006, 3.851, 20.02], [-14.022, 5.749, 21.691], [-13.984, 5.762, 18.349], [-15.651, 6.704, 20.004], [-15.672, 8.614, 21.666], [-15.638, 8.622, 18.362], [-10.714, 3.824, 20.022], [-10.698, 5.737, 21.682], [-10.735, 5.73, 18.382], [-12.368, 6.695, 20.03], [-12.364, 8.605, 21.693], [-12.358, 8.594, 18.375], [-2.207, 4.564, 15.921], [-1.13, 2.289, 15.932], [-0.027, -0.003, 15.949], [-4.408, 3.418, 15.92], [-3.311, 1.119, 15.93], [-7.698, 4.628, 15.936], [-6.595, 2.317, 15.94], [-5.489, -0.001, 15.925], [-9.871, 3.426, 15.943], [-8.795, 1.163, 15.913], [-13.227, 4.585, 15.926], [-12.116, 2.323, 15.957], [-11.001, 0.001, 15.959], [-15.43, 3.397, 15.954], [-14.308, 1.111, 15.943], [-1.652, 0.572, 14.171], [-0.551, 4.005, 14.171], [-15.968, 1.717, 14.171], [-3.854, 5.15, 14.171], [-2.753, 2.861, 14.171], [-7.158, 0.572, 14.171], [-6.057, 4.005, 14.171], [-4.956, 1.717, 14.171], [-9.36, 5.15, 14.171], [-8.259, 2.861, 14.171], [-12.664, 0.572, 14.171], [-11.563, 4.005, 14.171], [-10.462, 1.717, 14.171], [-14.866, 5.15, 14.171], [-13.765, 2.861, 14.171], [-1.101, 2.289, 12.365], [-16.518, 0.0, 12.365], [-15.417, 3.433, 12.365], [-3.304, 1.144, 12.365], [-2.202, 4.578, 12.365], [-6.607, 2.289, 12.365], [-5.506, 0.0, 12.365], [-4.405, 3.433, 12.365], [-8.81, 1.144, 12.365], [-7.708, 4.578, 12.365], [-12.113, 2.289, 12.365], [-11.012, 0.0, 12.365], [-9.911, 3.433, 12.365], [-14.316, 1.144, 12.365], [-13.215, 4.578, 12.365], [-0.551, 4.005, 10.561], [-15.968, 1.717, 10.561], [-14.866, 5.15, 10.561], [-2.753, 2.861, 10.561], [-1.652, 0.572, 10.561], [-6.057, 4.005, 10.561], [-4.956, 1.717, 10.561], [-3.854, 5.15, 10.561], [-8.259, 2.861, 10.561], [-7.158, 0.572, 10.561], [-11.563, 4.005, 10.561], [-10.462, 1.717, 10.561], [-9.36, 5.15, 10.561], [-13.765, 2.861, 10.561], [-12.664, 0.572, 10.561], [0.0, 0.0, 8.748], [-15.417, 3.433, 8.748], [-14.316, 1.144, 8.748], [-2.202, 4.578, 8.748], [-1.101, 2.289, 8.748], [-5.506, 0.0, 8.748], [-4.405, 3.433, 8.748], [-3.304, 1.144, 8.748], [-7.708, 4.578, 8.748], [-6.607, 2.289, 8.748], [-11.012, 0.0, 8.748], [-9.911, 3.433, 8.748], [-8.81, 1.144, 8.748], [-13.215, 4.578, 8.748], [-12.113, 2.289, 8.748], [-15.968, 1.717, 7.0], [-14.866, 5.15, 7.0], [-13.765, 2.861, 7.0], [-1.652, 0.572, 7.0], [-0.551, 4.005, 7.0], [-4.956, 1.717, 7.0], [-3.854, 5.15, 7.0], [-2.753, 2.861, 7.0], [-7.158, 0.572, 7.0], [-6.057, 4.005, 7.0], [-10.462, 1.717, 7.0], [-9.36, 5.15, 7.0], [-8.259, 2.861, 7.0], [-12.664, 0.572, 7.0], [-11.563, 4.005, 7.0]]}, "structure_after_dft": {"cell_A": [[0.0, 5.722, 0.0], [-16.518, 0.0, 0.0], [0.0, 0.0, 28.693]], "symbols": ["Mo", "Se", "Se", "Mo", "Se", "Se", "Mo", "Se", "Se", "Mo", "Se", "Se", "Mo", "Se", "Se", "Mo", "Se", "Se", "Mo", "Se", "Se", "Mo", "Se", "Se", "Mo", "Se", "Se", "Mo", "Se", "Se", "Cu", "Cu", "Cu", "Cu", "Cu", "Cu", "Cu", "Cu", "Cu", "Cu", "Cu", "Cu", "Cu", "Cu", "Cu", "Cu", "Cu", "Cu", "Cu", "Cu", "Cu", "Cu", "Cu", "Cu", "Cu", "Cu", "Cu", "Cu", "Cu", "Cu", "Cu", "Cu", "Cu", "Cu", "Cu", "Cu", "Cu", "Cu", "Cu", "Cu", "Cu", "Cu", "Cu", "Cu", "Cu", "Cu", "Cu", "Cu", "Cu", "Cu", "Cu", "Cu", "Cu", "Cu", "Cu", "Cu", "Cu", "Cu", "Cu", "Cu", "Cu", "Cu", "Cu", "Cu", "Cu", "Cu", "Cu", "Cu", "Cu", "Cu", "Cu", "Cu", "Cu", "Cu", "Cu", "Cu", "Cu", "Cu", "Cu", "Cu", "Cu", "Cu", "Cu", "Cu", "Cu", "Cu", "Cu", "Cu", "Cu", "Cu"], "positions_A": [[-23.927, 3.822, 19.982], [-23.899, 5.731, 21.634], [-23.951, 5.716, 18.294], [-25.579, 6.689, 20.01], [-25.548, 8.594, 21.67], [-25.624, 8.606, 18.334], [-20.603, 3.842, 19.943], [-20.612, 5.742, 21.603], [-20.606, 5.772, 18.261], [-22.269, 6.691, 19.958], [-22.246, 8.6, 21.606], [-22.292, 8.588, 18.277], [-17.297, 3.856, 20.02], [-17.328, 5.767, 21.667], [-17.256, 5.753, 18.337], [-18.946, 6.713, 19.974], [-18.982, 8.615, 21.628], [-18.897, 8.626, 18.274], [-13.999, 3.854, 20.058], [-14.018, 5.756, 21.72], [-13.985, 5.768, 18.365], [-15.645, 6.718, 20.043], [-15.669, 8.626, 21.698], [-15.628, 8.636, 18.37], [-10.714, 3.832, 20.052], [-10.684, 5.745, 21.702], [-10.748, 5.734, 18.382], [-12.362, 6.7, 20.07], [-12.355, 8.612, 21.721], [-12.358, 8.591, 18.387], [-2.209, 4.565, 15.898], [-1.125, 2.29, 15.916], [-0.029, -0.007, 15.945], [-4.41, 3.411, 15.908], [-3.315, 1.124, 15.919], [-7.707, 4.629, 15.925], [-6.6, 2.314, 15.92], [-5.489, -0.011, 15.91], [-9.872, 3.417, 15.94], [-8.797, 1.159, 15.901], [-13.223, 4.595, 15.919], [-12.125, 2.329, 15.955], [-11.0, 0.002, 15.952], [-15.426, 3.398, 15.951], [-14.306, 1.115, 15.932], [-1.652, 0.572, 14.157], [-0.551, 4.005, 14.157], [-15.968, 1.717, 14.157], [-3.854, 5.15, 14.157], [-2.753, 2.861, 14.157], [-7.158, 0.572, 14.157], [-6.057, 4.005, 14.157], [-4.956, 1.717, 14.157], [-9.36, 5.15, 14.157], [-8.259, 2.861, 14.157], [-12.664, 0.572, 14.157], [-11.563, 4.005, 14.157], [-10.462, 1.717, 14.157], [-14.866, 5.15, 14.157], [-13.765, 2.861, 14.157], [-1.101, 2.289, 12.354], [-16.518, 0.0, 12.354], [-15.417, 3.433, 12.354], [-3.304, 1.144, 12.354], [-2.202, 4.578, 12.354], [-6.607, 2.289, 12.354], [-5.506, 0.0, 12.354], [-4.405, 3.433, 12.354], [-8.81, 1.144, 12.354], [-7.708, 4.578, 12.354], [-12.113, 2.289, 12.354], [-11.012, 0.0, 12.354], [-9.911, 3.433, 12.354], [-14.316, 1.144, 12.354], [-13.215, 4.578, 12.354], [-0.551, 4.005, 10.558], [-15.968, 1.717, 10.558], [-14.866, 5.15, 10.558], [-2.753, 2.861, 10.558], [-1.652, 0.572, 10.558], [-6.057, 4.005, 10.558], [-4.956, 1.717, 10.558], [-3.854, 5.15, 10.558], [-8.259, 2.861, 10.558], [-7.158, 0.572, 10.558], [-11.563, 4.005, 10.558], [-10.462, 1.717, 10.558], [-9.36, 5.15, 10.558], [-13.765, 2.861, 10.558], [-12.664, 0.572, 10.558], [0.0, 0.0, 8.762], [-15.417, 3.433, 8.762], [-14.316, 1.144, 8.762], [-2.202, 4.578, 8.762], [-1.101, 2.289, 8.762], [-5.506, 0.0, 8.762], [-4.405, 3.433, 8.762], [-3.304, 1.144, 8.762], [-7.708, 4.578, 8.762], [-6.607, 2.289, 8.762], [-11.012, 0.0, 8.762], [-9.911, 3.433, 8.762], [-8.81, 1.144, 8.762], [-13.215, 4.578, 8.762], [-12.113, 2.289, 8.762], [-15.968, 1.717, 7.018], [-14.866, 5.15, 7.018], [-13.765, 2.861, 7.018], [-1.652, 0.572, 7.018], [-0.551, 4.005, 7.018], [-4.956, 1.717, 7.018], [-3.854, 5.15, 7.018], [-2.753, 2.861, 7.018], [-7.158, 0.572, 7.018], [-6.057, 4.005, 7.018], [-10.462, 1.717, 7.018], [-9.36, 5.15, 7.018], [-8.259, 2.861, 7.018], [-12.664, 0.572, 7.018], [-11.563, 4.005, 7.018]]}}], "notes_on_the_results": {"notes": ["some of the sheet's atoms lie about a bond's length from the contact's, so mixed states may lie in its gap"]}, "run_times": ["starting structure from the learned potential PET-MAD, 2 runs (105 to 120 atoms): 49 to 67 s each on 16 vCPUs (AMD EPYC).", "r²SCAN+rVV10 relaxation in our DFT code, 2 runs (105 to 120 atoms): 604 to 1,519 s each on 60 vCPUs (AMD EPYC, Intel Xeon).", "r²SCAN+rVV10 single point in our DFT code, 2 runs (105 to 120 atoms): 153 to 250 s each on 60 vCPUs (AMD EPYC, Intel Xeon).", "r²SCAN+rVV10 single points on the whole and its two parts in our DFT code, 2 runs (105 to 120 atoms): 188 to 541 s each on 60 vCPUs (AMD EPYC, Intel Xeon)."]}